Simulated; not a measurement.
{"formula": "ScAuSi", "space_group": "P-6m2", "property": "vacancy", "of": {"defect": "Sc vacancy", "charge": 0}, "method": {"name": "r²SCAN supercell, relaxed in a fixed cell", "program": "dft", "known_error": "In 25 pure metals the vacancy's energy was 0.3 eV from the measured one on average and up to 1.1 eV off; no alloy or metallic compound was checked, and of magnetic compounds only two oxides, whose O vacancies were 0.3 and 0.9 eV too high."}, "notes": ["An element's sites are numbered in the order in which the structure lists them.", "The values leave out spin–orbit coupling."], "values": {"formation_energy_with_its_atom_put_in_its_element_eV": null, "element_as": null, "change_of_net_moment_muB": null}, "structure": {"cell": {"a": 4.222, "c": 6.87}, "sites": [["Sc", "1a", 0, 0, 0], ["Sc", "1b", 0, 0, 0.5], ["Au", "2h", "1/3", "2/3", 0.2146], ["Si", "2i", "2/3", "1/3", 0.296]], "relaxed_in": "r²SCAN", "starting_structure": "a measured one from the Crystallography Open Database"}, "ground_state": {"method": "r²SCAN", "program": "dft", "energy_above_hull_meV_per_atom": 0, "magnetic_order": "none"}, "notes_on_the_results": {"notes": ["Its energy isn't settled. It seems to shift the Fermi level of so small a supercell, which can make its energy far too high. In a supercell of 48 atoms that repeats every 10.0 Å, the calculation gave 2.45 eV for the vacancy on Sc2, against hcp Sc (space group P6_3/mmc, ferromagnetic in r²SCAN, unlike the real metal; the moments lower that metal by about 40 meV per Sc atom). A lone vacancy's energy in this crystal may be very different, so nothing here counts as a value. A learned potential (PET-OMat) gave DFT its first guess.", "The remaining notes are on the crystal's structure and ground state.", "Spin–orbit coupling takes the ground state's density of states at the Fermi level from 0.12 to 0.15 per eV per atom."]}, "run_times": {"this_property": ["The learned potential PET-OMat, relaxations of a supercell with a vacancy (47 atoms, 2 defect positions): 49 s on 16 vCPUs (AMD EPYC).", "r²SCAN relaxation in a fixed cell, 4 runs (16 k-points): from 23 s (47 atoms, 4 steps) to 34 s (47 atoms, 7 steps) on 16 vCPUs (AMD EPYC), summing to 1.8 min.", "r²SCAN single point, 7 runs (47 atoms): from 21 s (16 k-points, spin-polarised) to 91 s (6×6×6 k-mesh) on 16 vCPUs (AMD EPYC), summing to 4.4 min.", "r²SCAN single point, 4 runs: from 9 s (6 atoms, 128 k-points) to 52 s (47 atoms, 16 k-points) on 4 vCPUs (AMD EPYC), summing to 2.4 min.", "Together these used 2.0 vCPU-hours.", "Its runs, timed or not, include those on the perfect crystal, but not any shared ones behind its element's energy."]}}